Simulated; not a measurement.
{"formula": "NiCu5Ga2", "space_group": "P4/mmm", "property": "electric field gradients and quadrupole couplings", "method": {"name": "r²SCAN", "program": "our DFT code", "known_error": "In our tests on 74 crystals, 83 quadrupole couplings of various elements lay typically 10% from the measured ones, and within 25% four times in five, though small ones can be far off."}, "notes": ["The gradients are for atoms at rest. Vzz is the tensor's principal value of largest size. A coupling is the size of eQVzz/h, for the isotope's tabulated quadrupole moment Q (Stone, IAEA, INDC(NDS)-0833, 2021). A site's number counts its element's sites in the structure's order.", "The gradient at Ni is less sure than the known error says. In our repeats of gradients over 0.3 × 10²¹ V/m² that passed our other checks, our DFT code's and VASP's sizes differed by over a quarter at 17 of 48 sites of Ni and 12 of 44 of Ir, against 4% of all others."], "caution": "Some of these results are doubtful; see the notes after them.", "structure": {"cell": {"a": 3.572, "c": 7.484}, "sites": [["Ni", "1a", 0, 0, 0], ["Cu", "1d", 0.5, 0.5, 0.5], ["Cu", "4i", 0, 0.5, 0.2491], ["Ga", "1b", 0, 0, 0.5], ["Ga", "1c", 0.5, 0.5, 0]], "relaxed_in": "r²SCAN", "starting_structure": "a calculated one from the Open Quantum Materials Database"}, "values": {"sites": {"Ni": {"Vzz_1e21_V_per_m2": -4.6, "asymmetry": 0.0, "isotope": "61Ni", "quadrupole_coupling_size_MHz": 18.0, "highest_NQR_line_MHz": 9.01}, "Cu1": {"Vzz_1e21_V_per_m2": -3.38, "asymmetry": 0.0, "Vzz_axis": "along c", "isotope": "63Cu", "quadrupole_coupling_size_MHz": 18.0, "highest_NQR_line_MHz": 9.0}, "Cu2": {"Vzz_1e21_V_per_m2": -0.93, "asymmetry": 0.63, "Vzz_axis": "at right angles to c", "isotope": "63Cu", "quadrupole_coupling_size_MHz": 4.92, "highest_NQR_line_MHz": 2.62}, "Ga1": {"Vzz_1e21_V_per_m2": -0.45, "asymmetry": 0.0, "isotope": "69Ga", "quadrupole_coupling_size_MHz": 1.85, "highest_NQR_line_MHz": 0.923}, "Ga2": {"Vzz_1e21_V_per_m2": 1.72, "asymmetry": 0.0, "isotope": "69Ga", "quadrupole_coupling_size_MHz": 7.11, "highest_NQR_line_MHz": 3.56}}}, "ground_state": {"method": "r²SCAN", "program": "our DFT code", "energy_above_hull_meV_per_atom": 40, "magnetic_order": "none"}, "notes_on_the_results": {"notes": ["By Löwdin's projections, Cu1's d orbitals hold 9.75 electrons, and dxy + dx²−y² − (dxz + dyz)/2 − dz² is −0.05, with z along the axis of Vzz; Cu2's d orbitals hold 9.74 electrons, and dxy + dx²−y² − (dxz + dyz)/2 − dz² is −0.01, with z along the axis of Vzz. These counts move charge from anions to cations, so they compare only between sites with like neighbours, and to about 0.03 electron. A positive imbalance makes Vzz more positive, but uneven p orbitals, which aren't counted, often outweigh it.", "At Ni, Ga1 and Ga2, a coarser mesh of k-points may change the gradient by up to a quarter, or by 0.04 × 10²¹ V/m² where it is small.", "The remaining notes are on the crystal's structure and ground state.", "The crystal's relaxation moved far from the starting structure.", "Another structure of this formula, one from Alexandria in space group Pbam, lies 12 meV per atom below the crystal."]}, "run_times": {"this_property": ["Our DFT code, r²SCAN single point with electric field gradients (8 atoms, 4,046 k-points): 30 s on 16 vCPUs (Intel Xeon).", "Our DFT code, r²SCAN single point with electric field gradients (8 atoms, 1,960 k-points): 55 s on 4 vCPUs (Intel Xeon).", "Our DFT code, r²SCAN single point (8 atoms, 968 k-points): 51 s on 4 vCPUs (Intel Xeon).", "Together these used 15 vCPU-minutes."]}}